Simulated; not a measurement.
{"formula": "W", "space_group": "Im-3m", "property": "the elastic constants, and the bulk, shear and Young's moduli", "method": {"name": "small strains, starting from the crystal as relaxed in vdW-DF-cx", "program": "VASP 6.6.1", "run_in": "vdW-DF-cx", "as_run": ["VASP strained the relaxed crystal, in vdW-DF-cx."], "in_general": "The cell is strained slightly along each independent direction, its atoms are relaxed, and the elastic constants are read from the stresses, in the ground state's own method and magnetic order. The moduli are Hill's means for a dense polycrystal at 0 K. They say how a perfect crystal gives at first, and nothing of when it yields or breaks. Our DFT code, VASP or ABINIT gives the forces and stresses, and our own scripts fit the constants to them. Outside our DFT code they also relax the atoms, and they correct VASP's stress for its cutoff."}, "notes": ["VASP strained the relaxed crystal, in vdW-DF-cx."], "structure": {"cell": {"a": 3.156}, "sites": [["W", "2a", 0, 0, 0]], "relaxed_in": "vdW-DF-cx", "starting_structure": "a measured one from the Crystallography Open Database"}, "values": {"bulk_modulus_in_GPa": 326, "shear_modulus_in_GPa": 157, "Young's_modulus_in_GPa": 406}, "notes_on_the_results": {"notes": ["Elastic constants in GPa (atoms relaxed under strains of about 2%): C₁₁ = 549, C₁₂ = 215, C₄₄ = 151.", "A polycrystal, by Hill's mean: bulk modulus 326 GPa, shear modulus 157 GPa, Young's modulus 406 GPa, Poisson's ratio 0.29."]}, "run_times": {"this_calculation": ["The learned potential PET-OMat, finite-difference Hessian to precondition DFT's relaxation, 2 runs (1 atom): 1 s each on 4 vCPUs (AMD EPYC).", "VASP, vdW-DF-cx relaxation in a fixed cell for the elastic constants, 2 runs (1 atom, 30×30×30 k-mesh, 1 step): 65 to 84 s each on 16 vCPUs.", "Together these used 40 vCPU-minutes."]}}